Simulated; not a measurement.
{"formula": "TaNiSi", "space_group": "P2_1/m", "property": "relaxed structure and formation energy", "method": {"name": "r²SCAN", "program": "dft", "known_error": "On alloys and other crystals with few anions or none in our tests, it missed measured formation enthalpies by 0.05 eV per atom and volumes by 1.5% on average. Its competing phases and elements may have used any of our builds. Put on one zero, their energies agreed within 0.13 meV per atom in nine of ten, but about one magnetic run in fifty ended in another state."}, "notes": ["A learned potential took the relaxation's first steps, and DFT finished it. No distortion of lower symmetry was looked for, except any that an order of spins or orbitals brings, so the crystal may be unstable against one.", "The values with spin–orbit coupling rest on a further run, with no atom moved. All the others leave it out.", "The hull is built from a list of measured and predicted phases of these elements, in the same method. Most of those were relaxed by a learned potential and then loosely by DFT, which in a few left the potential's cell as it was.", "In our tests the cohesive energies of 22 transition metals missed by 0.4 eV per atom on average, and a compound carries its elements' errors in proportion.", "The states at the Fermi level are averaged over about 0.1 eV.", "A label such as Ta1 counts that element's sites, in the structure's order.", "The formation energy is relative to bcc Ta, ferromagnetic fcc Ni and diamond Si."], "values": {"formation_energy_eV_per_atom": -0.667, "energy_above_hull_meV_per_atom": 48, "cohesive_energy_eV_per_atom": 6.43, "band_gap_eV": 0.0, "states_at_fermi_level_per_eV_per_atom": 0.56, "unenhanced_sommerfeld_coefficient_mJ_per_K2_per_mol_of_atoms": 1.31, "density_g_per_cm3": 11.15, "volume_Å3_per_atom": 13.3, "magnetic_order": "none", "formation_energy_with_spin_orbit_eV_per_atom": -0.666, "band_gap_with_spin_orbit_eV": 0.0, "states_at_fermi_level_with_spin_orbit_per_eV_per_atom": 0.57, "dimensions_of_bonding": 3, "is_polar": false, "nearest_neighbours_Å": {"Ni–Si": 2.28, "Ta–Si": 2.53}, "neighbours": {"Ta1": "5 Si (1 at 2.53, 2 at 2.60 and 2 at 2.63 Å), 7 Ni at 2.69 to 2.96 Å and 3 Ta (1 at 3.18, 1 at 3.26 and 1 at 3.28 Å)", "Ta2": "5 Si (2 at 2.63 and 3 at 2.64 Å), 5 Ni (1 at 2.79, 2 at 2.81 and 2 at 2.83 Å) and 5 Ta at 3.09 to 3.35 Å", "Ta3": "5 Si (1 at 2.61, 2 at 2.62 and 2 at 2.64 Å), 6 Ni at 2.81 to 2.94 Å and 4 Ta (2 at 3.04, 1 at 3.28 and 1 at 3.35 Å)", "Ni1": "4 Si (1 at 2.32 and 3 at 2.34 Å), 3 Ni (1 at 2.58 and 2 at 2.63 Å) and 5 Ta (2 at 2.81, 1 at 2.82 and 2 at 2.86 Å) [distorted cuboctahedron]", "Ni2": "4 Si (2 at 2.28, 1 at 2.32 and 1 at 2.37 Å) and 6 Ta (2 at 2.69, 1 at 2.79 and 3 at 2.81 Å)", "Ni3": "4 Si (1 at 2.30, 2 at 2.34 and 1 at 2.46 Å), 1 Ni at 2.58 Å and 7 Ta at 2.83 to 2.96 Å", "Si1": "5 Ni (1 at 2.32 and 4 at 2.34 Å) and 4 Ta (1 at 2.53, 1 at 2.61 and 2 at 2.64 Å)", "Si2": "3 Ni (1 at 2.30, 1 at 2.32 and 1 at 2.34 Å) and 6 Ta (2 at 2.62, 2 at 2.63 and 2 at 2.64 Å)", "Si3": "4 Ni (2 at 2.28, 1 at 2.37 and 1 at 2.46 Å) and 5 Ta (2 at 2.60, 2 at 2.63 and 1 at 2.64 Å)"}, "shortest_distances_of_other_pairs_Å": {"Si–Si": 3.57}, "lowest_mixture_of_other_formulas": [{"formula": "Ta2NiSi2", "space_group": "C2/c", "share_of_atoms": 0.532, "formation_energy_eV_per_atom": -0.698, "structure_is_from": "our own calculations"}, {"formula": "Ta6Ni16Si7", "space_group": "Fm-3m", "share_of_atoms": 0.411, "formation_energy_eV_per_atom": -0.626, "structure_is_from": "the Materials Project"}, {"formula": "Ta5Si3", "space_group": "I4/mcm", "share_of_atoms": 0.057, "formation_energy_eV_per_atom": -0.669, "structure_is_from": "the Materials Project"}], "energy_above_that_mixture_meV_per_atom": 0}, "structure": {"cell": {"a": 6.175, "b": 3.664, "c": 10.579, "beta": 90.65}, "sites": [["Ta", "2e", 0.014, 0.25, 0.2037], ["Ta", "2e", 0.5185, 0.25, 0.1171], ["Ta", "2e", 0.6469, 0.25, 0.4252], ["Ni", "2e", 0.0099, 0.25, 0.5891], ["Ni", "2e", 0.1607, 0.25, 0.9533], ["Ni", "2e", 0.643, 0.25, 0.7029], ["Si", "2e", 0.2252, 0.25, 0.4104], ["Si", "2e", 0.2794, 0.25, 0.7464], ["Si", "2e", 0.7804, 0.25, 0.922]], "relaxed_in": "r²SCAN", "before_relaxation": {"source": "a calculated one from the Alexandria database", "space_group": "P2_1/m", "cell": {"a": 6.222, "b": 3.692, "c": 10.664, "beta": 90.65}, "sites": [["Ta", "2e", 0.0151, 0.25, 0.2042], ["Ta", "2e", 0.5197, 0.25, 0.1168], ["Ta", "2e", 0.6478, 0.25, 0.4245], ["Ni", "2e", 0.0095, 0.25, 0.5892], ["Ni", "2e", 0.16, 0.25, 0.9538], ["Ni", "2e", 0.6419, 0.25, 0.7026], ["Si", "2e", 0.2267, 0.25, 0.411], ["Si", "2e", 0.2784, 0.25, 0.7467], ["Si", "2e", 0.7786, 0.25, 0.9209]]}}, "notes_on_the_results": {"notes": ["The crystal lies 48 meV per atom above another structure of this formula, one from the Materials Project in space group Pnma. That structure has a formation energy of −0.715 eV per atom and 13.2 Å³ per atom, and is listed with 12 atoms in its primitive cell. On its own mesh of k-points, that structure's gap is zero in r²SCAN.", "No lower state came from starting with parallel or opposed spins."]}, "run_times": {"relaxation_and_ground_state": ["The learned potential PET-OMat, first guess at the structure, which DFT may not use (18 atoms): 14 s on 4 vCPUs (AMD EPYC).", "r²SCAN single point (18 atoms, 40 k-points, spin-polarised): 71 s on 4 vCPUs (Intel Xeon).", "r²SCAN single point, 11 runs: from 9 s (18 atoms, 144 k-points, light settings) to 1.9 min (36 atoms, 72 k-points, spin-polarised, light settings) on 16 vCPUs (Intel Xeon), summing to 6.1 min.", "r²SCAN relaxation (18 atoms, 160 k-points, 5 steps): 15 s on 16 vCPUs (Intel Xeon).", "r²SCAN single point with band energies (18 atoms, 192 k-points, bands at 284 k-points): 28 s on 16 vCPUs (Intel Xeon).", "r²SCAN single point with density of states (18 atoms, 80 k-points, 640-point k-mesh for the density of states): 18 s on 16 vCPUs (AMD EPYC).", "r²SCAN+SOC single point with density of states (18 atoms, 80 k-points, 640-point k-mesh for the density of states): 1.7 min on 16 vCPUs (Intel Xeon).", "Together these used 2.4 vCPU-hours."]}}